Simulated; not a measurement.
{"subject": "Segregation of Ta in place of Al to the Σ3 (111)[1-10] symmetric tilt boundary of IrAl (CsCl type)", "series": ["Guests in place of Al at the Σ3 (111)[1-10] symmetric tilt boundary of IrAl (CsCl type), in which the guest changes", "Ta in place of Al at the grain boundaries of IrAl (CsCl type), in which the boundary changes"], "method": "Plane-wave PAW r²SCAN, at a cutoff of 570 eV, with no spin–orbit coupling, zero-point energy or entropy. The periodic cell has 128 sites and one guest for every 0.62 nm² of the boundary, 8.5 Å from its images. Its size is fixed, and its second boundary, whose atoms are held, is 14.5 Å away. The learned potential PET-MAD proposed forms at the boundary from 24 starts. r²SCAN relaxed 2 of those forms, mostly the likeliest to be lowest. The perfect crystal, in a cell of 128 sites, was searched likewise. Throughout, the perfect crystal included, the guest replaces one Al atom. It may prefer another sort of site, which isn't compared here. A guest beside a vacancy wasn't tried, and a large one may lie lower there. Relaxations ran to 0.015 eV/Å, looser than the program's default, on 6 k-points with a Gaussian smearing of 0.25 eV. Each energy is a single point on 32 k-points, at a smearing of 0.15 eV, with a search for lower electronic states, extrapolated to no smearing. In those the program solves a few k-points and interpolates to the rest, which isn't its default, and the search's trials take a coarser mesh. The other cells' meshes are about as dense. The other methods are such single points on r²SCAN's lowest structures, scaled to their own volume of IrAl: PBEsol (330 eV, lengths × 0.9984) and RPBE (330 eV, lengths × 1.0128). Neighbours are an element's atoms up to 1.25 times as far as its nearest. A segregation energy is a form's energy less that of the guest's lowest form in the perfect crystal, so a negative one means that the boundary binds it. Whether the guest would dissolve or precipitate isn't tested.", "known_errors": "In our tests on 6 cases in conducting compounds, twice the area moved the lowest segregation energy by 0.03 eV on average (3% of the mean size, and at most 0.05 eV), and the change in the work of separation by 0.02 eV on average (2% of the mean size, and at most 0.03 eV). Harder searches on other potentials found a form over 0.05 eV lower, in the bulk or at the boundary, in 1 of 20 random cases, and on the faces in 1 of 20. The wider cells were of NiAl, RuAl and TiN, the searches were in those, ZrN and TaN, and neither had a silicide or an antisite. Perfect IrAl is barely stable against vacancies, and in r²SCAN slightly unstable. ", "lab_check": "Too few measurements could be compared to pass or fail our segregation energies in conducting compounds. Against the only one, a loosely measured free energy in NiAl, r²SCAN bound the guest too strongly, by 438% of the measured size.", "clean_boundary": {"method": "r²SCAN", "crystal": "CsCl type", "sigma": 3, "disorientation_deg": 60.0, "energy_J_m2": 1.556, "excess_volume_A": 0.63, "work_of_separation_J_m2": 3.53, "roomiest_hole_radius_A": 2.11, "roomiest_hole_radius_in_the_bulk_A": 1.67, "repeat_in_coincidence_cells": 1, "found_by": "A search of 949 trials on interatomic potentials, ranked by the learned PET-MAD, varied the grains' slide, the boundary's number of atoms and its repeat, at the crystal's composition. r²SCAN relaxed the lowest candidates, and this is the lowest of those that ended soundly, or the simplest that ties with it."}, "in_the_perfect_crystal": [{"form": "in place of Al", "r²SCAN": {"site_without_the_guest": {"neighbours": "8 Ir at a mean 2.59 Å and 6 Al at a mean 2.99 Å", "Voronoi_volume_A3": 13.4}, "guest_to_neighbours_A": {"Ir": [2.63, 2.63, 2.63, 2.63, 2.63, 2.63, 2.63, 2.63], "Al": [3.03, 3.03, 3.03, 3.03, 3.03, 3.03]}, "guest_Voronoi_volume_A3": 13.9, "largest_move_of_the_host_A": 0.04, "guest_Bader_charge_e": 1.71}}], "at_the_boundary": [{"form": "in place of Al, on the plane (the roomiest site)", "such_places_per_nm2": 6.44, "r²SCAN": {"site_without_the_guest": {"neighbours": "8 Ir at a mean 2.81 Å and 6 Al at a mean 3.13 Å", "Voronoi_volume_A3": 17.4}, "guest_to_neighbours_A": {"Ir": [2.75, 2.75, 2.75, 2.75, 2.75, 2.75, 2.96, 2.96], "Al": [3.15, 3.15, 3.15, 3.15, 3.15, 3.15]}, "guest_Voronoi_volume_A3": 17.4, "largest_move_of_the_host_A": 0.04, "guest_Bader_charge_e": 1.68, "segregation_energy_eV": -2.34}}, {"form": "in place of Al, 2.0 Å from the plane (the tightest site)", "such_places_per_nm2": 12.88, "r²SCAN": {"site_without_the_guest": {"neighbours": "7 Ir at a mean 2.61 Å and 6 Al at a mean 3.09 Å", "Voronoi_volume_A3": 15.2}, "guest_to_neighbours_A": {"Ir": [2.55, 2.55, 2.55, 2.7, 2.7, 2.7, 2.74], "Al": [3.1, 3.1, 3.1, 3.16, 3.16, 3.16]}, "guest_Voronoi_volume_A3": 15.8, "largest_move_of_the_host_A": 0.12, "guest_Bader_charge_e": 1.69, "segregation_energy_eV": -1.47}}], "lowest_form": {"segregation_energy_eV": {"r²SCAN": -2.34, "PBEsol": -2.18, "RPBE": -2.01}, "agreement": "The methods agree on the sign. In r²SCAN, PBEsol and RPBE the boundary binds the guest. They span 0.33 eV, or 14% of the largest."}, "cohesion": {"method": "The cell is parted at the weakest cut that was found for the clean boundary (others may be as weak) by 13 Å of vacuum, with a dipole correction, and relaxed. The change in the work of separation is the guest's energy on the faces less that in its lowest form at the boundary (Rice and Wang's measure), so a positive one strengthens it and a negative one embrittles it. This is ideal brittle parting, with no plasticity, and it matters only as far as the guest gathers there. r²SCAN relaxed 5 of the potential's forms on the faces.", "lab_check": "Too few measurements could be compared to pass or fail our changes to cohesion in conducting compounds. r²SCAN had the right sign for 0 of 2 guests that mechanical tests find to strengthen NiAl's boundaries, or for 2 of 2 with the guest left where the cut finds it. No other compound was checked.", "doubts": ["Some of these results are doubtful; see the notes after them."], "with_the_guest_in_its_lowest_form_on_or_just_under_either_face": {"form": "in place of Al, 1.4 Å beneath the outermost plane of a face that ends in Al", "r²SCAN": {"site_without_the_guest": {"neighbours": "7 Ir at a mean 2.64 Å and 6 Al at a mean 2.97 Å", "Voronoi_volume_A3": 15.3}, "guest_to_neighbours_A": {"Ir": [2.54, 2.54, 2.54, 2.74, 2.74, 2.74, 2.84], "Al": [2.89, 2.89, 2.89, 3.15, 3.15, 3.15]}, "guest_Voronoi_volume_A3": 16.2, "largest_move_of_the_host_A": 0.09, "guest_Bader_charge_e": 1.62, "change_in_work_function_eV": -0.26, "segregation_energy_eV": -1.96}, "change_in_work_of_separation_eV_per_guest": {"r²SCAN": 0.38, "PBEsol": 0.41, "RPBE": 0.36}, "at_this_coverage": {"r²SCAN": {"J_m2": 0.1, "percent_of_the_clean_work": 2.8}}, "agreement": "The methods agree on the sign. In r²SCAN, PBEsol and RPBE it raises the work of separation of the boundary. They span 0.05 eV, or 12% of the largest."}, "with_the_guest_left_where_that_cut_finds_it": {"form": "in place of Al, in the outermost plane of a face that ends in Al", "r²SCAN": {"site_without_the_guest": {"neighbours": "4 Ir at a mean 2.59 Å and 3 Al at a mean 2.85 Å"}, "guest_to_neighbours_A": {"Ir": [2.56, 2.56, 2.56, 2.58], "Al": [2.94, 2.94, 2.94]}, "largest_move_of_the_host_A": 0.08, "guest_Bader_charge_e": 1.45, "change_in_work_function_eV": -0.75, "segregation_energy_eV": -0.93}, "change_in_work_of_separation_eV_per_guest": {"r²SCAN": 1.41, "PBEsol": 1.49, "RPBE": 1.33}, "at_this_coverage": {"r²SCAN": {"J_m2": 0.36, "percent_of_the_clean_work": 10.3}}, "agreement": "The methods agree on the sign. In r²SCAN, PBEsol and RPBE it raises the work of this parting, which isn't the easiest. They span 0.16 eV, or 11% of the largest."}, "notes_on_the_results": {"doubts": ["So its faces are metastable, and the value of a guest that disturbs them is unsure by up to about 0.3 eV."]}}, "structure": {"about": "The lowest form at the boundary, relaxed in r²SCAN, in Å, from the guest outwards. The boundary is normal to z.", "cell": [[8.467, 0.0, 0.0], [4.234, 7.333, 0.0], [0.0, 0.0, 28.918]], "atoms": "Ta 0.00 0.00 0.00; Ir 0.00 -2.42 1.30; Ir -2.10 1.21 -1.30; Ir -2.10 1.21 1.30; Ir 0.00 -2.42 -1.30; Ir 2.10 1.21 -1.30; Ir 2.10 1.21 1.30; Ir 0.00 0.00 2.96; Ir 0.00 0.00 -2.96; Al -2.12 -1.23 1.97; Al -2.12 -1.23 -1.97; Al 0.00 2.45 -1.97; Al 2.13 -1.23 1.97; Al 0.00 2.46 1.97; Al 2.13 -1.23 -1.97; Al 2.16 3.65 0.00; Al 4.24 0.04 0.00; Al 0.00 -2.44 3.80; Al -2.11 1.22 -3.80; Al -2.11 1.22 3.80; Al 0.00 -2.44 -3.80; Al 2.12 1.22 -3.80; Al 2.12 1.22 3.80; Ir -4.23 -2.44 1.28; Ir -4.23 -2.44 -1.28; Ir 2.12 3.66 -2.97; Ir 4.23 0.00 2.97; Ir 4.23 0.00 -2.97; Ir 2.12 3.67 2.97; Ir -2.11 -1.22 4.67; Ir -2.11 -1.22 -4.67; Ir 0.00 2.44 -4.67; Ir 2.12 -1.22 4.67; Ir 0.00 2.44 4.67; Ir 2.12 -1.22 -4.67; Al 4.24 2.44 -1.97; Al 4.23 2.45 1.97; Al 0.00 0.00 5.50; Al 0.00 0.00 -5.50; Al -4.23 -2.44 3.78; Al -4.23 -2.44 -3.78; Ir 4.23 2.44 -4.67; Ir 4.23 2.45 4.67; Ir 0.00 -2.45 6.38; Ir -2.12 1.22 -6.38; Ir 2.12 1.22 -6.38; Ir 2.12 1.22 6.38; Ir -2.12 1.22 6.38; Ir 0.00 -2.45 -6.38; Al -2.12 -3.66 5.49; Al -4.23 0.00 -5.49; Al -4.23 0.00 5.49; Al -2.12 -3.67 -5.49; Al 6.32 3.65 0.00; Al 0.00 2.44 -7.23; Al 2.12 -1.22 7.23; Al -2.12 -1.22 7.23; Al -2.12 -1.22 -7.23; Al 0.00 2.45 7.23; Al 2.12 -1.22 -7.23; Ir 6.35 3.66 -2.97; Ir 6.35 3.67 2.97; Ir -4.23 -2.44 6.38; Ir -4.23 -2.44 -6.38; Ir 0.00 0.00 8.09; Ir 0.00 0.00 -8.09; Al 4.23 2.44 -7.24; Al 4.23 2.44 7.24; Ir 2.12 3.67 -8.09; Ir -2.12 3.67 -8.09; Ir 4.23 0.00 8.09; Ir 2.12 -3.67 8.09; Ir -4.23 0.00 -8.09; Ir -2.12 -3.67 8.09; Al -6.35 -3.66 5.49; Al -6.35 -3.67 -5.49; Al 2.12 1.22 8.97; Al 2.12 1.22 -8.97; Al 0.00 -2.44 8.97; Al -2.12 1.22 -8.97; Al -2.12 1.22 8.97; Al 0.00 -2.45 -8.97; Ir 0.00 2.44 -9.80; Ir 2.12 -1.22 9.80; Ir 0.00 2.44 9.80; Ir 2.12 -1.22 -9.80; Ir -2.12 -1.22 9.80; Ir -2.12 -1.22 -9.80; Al -4.23 -2.44 8.97; Al -4.23 -2.45 -8.97; Al 0.00 0.00 -10.68; Al 0.00 0.00 10.68; Ir 4.23 2.44 -9.80; Ir 4.23 2.44 9.80; Al 2.12 3.66 -10.68; Al 4.23 0.00 -10.68; Al 4.23 0.00 10.68; Al 2.11 3.67 10.68; Ir 2.11 1.22 -11.49; Ir 2.11 1.22 11.49; Ir 0.00 -2.45 11.49; Ir -2.12 1.22 -11.49; Ir 0.00 -2.45 -11.49; Ir -2.12 1.22 11.49; Ir -4.24 -2.45 -11.49; Ir -4.24 -2.45 11.49; Al 0.00 2.44 12.50; Al 2.11 -1.22 12.50; Al 0.00 2.44 -12.50; Al 2.11 -1.22 -12.50; Al -2.12 -1.22 12.50; Al -2.12 -1.22 -12.50; Al 6.35 3.66 -10.68; Al 6.35 3.67 10.68; Ir 0.00 0.00 -13.17; Ir 0.00 0.00 13.17; Al 4.23 2.44 12.50; Al 4.23 2.44 -12.50; Ir 2.11 3.67 -13.17; Ir 4.23 0.00 -13.17; Ir 2.11 3.67 13.17; Ir 4.23 0.00 13.17; Al 2.11 1.22 14.46; Al -2.12 1.22 14.46; Al 0.00 -2.45 14.46; Ir 6.35 3.67 -13.17; Ir 6.35 3.67 13.17; Al -4.24 -2.45 14.46"}, "run_times": ["relaxations with the learned potential PET-MAD, which propose the guest's sites, 3 runs (128 atoms): 42 to 133 s each on 16 vCPUs (AMD EPYC, Intel Xeon).", "r²SCAN relaxation, 6 runs (128 atoms): 139 to 337 s each on 8 vCPUs (AMD EPYC, Intel Xeon).", "r²SCAN single point, with a search for lower electronic states, in the DFT code, 2 runs (128 atoms): 34 to 38 s each on one H200.", "r²SCAN single point, with a search for lower electronic states, in the DFT code, 5 runs (128 atoms): 614 to 1,506 s each on 16 vCPUs (AMD EPYC, AMD EPYC 9755, Intel Xeon).", "PBEsol stresses of the perfect crystal, for its lattice, in the DFT code (2 atoms): 8 s on 16 vCPUs (AMD EPYC).", "PBEsol single point, with a search for lower electronic states, in the DFT code, 4 runs (128 atoms): 97 to 381 s each on 16 vCPUs (AMD EPYC, Intel Xeon).", "PBEsol single point, with a search for lower electronic states, in the DFT code, 2 runs (128 atoms): 16 to 23 s each on one H200.", "RPBE stresses of the perfect crystal, for its lattice, in the DFT code (2 atoms): 8 s on 16 vCPUs (AMD EPYC).", "RPBE single point, with a search for lower electronic states, in the DFT code, 4 runs (128 atoms): 157 to 735 s each on 16 vCPUs (AMD EPYC, Intel Xeon).", "RPBE single point, with a search for lower electronic states, in the DFT code, 2 runs (128 atoms): 22 to 29 s each on one H200.", "PBEsol single point, with a search for lower electronic states, in the DFT code (128 atoms): 19 s on one H100.", "RPBE single point, with a search for lower electronic states, in the DFT code (128 atoms): 17 s on one H100.", "r²SCAN relaxation (128 atoms): 13 s on one H100.", "r²SCAN relaxation, 6 runs (128 atoms): 185 to 300 s each on 16 vCPUs (AMD EPYC, Intel Xeon).", "r²SCAN single point, with a search for lower electronic states, in the DFT code (128 atoms): 57 s on one H100."]}